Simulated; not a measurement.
{"formula": "C16H14N4O", "space_group": "P2_1", "property": "relaxed structure and formation energy", "method": {"name": "r²SCAN+rVV10", "program": "dft", "known_error": "On molecular and organic crystals with hydrogen in our tests, none with a Hubbard U, it put 14 formation energies 0.1 eV per atom below their measured enthalpies, and made volumes 5% too small, on average. Its competing phases and elements may have used any of our builds. Put on one zero, their energies agreed within 0.13 meV per atom in nine of ten, but about one magnetic run in fifty ended in another state."}, "notes": ["The hull is built from a list of measured and predicted phases of these elements, in the same method. Most of those were relaxed by a learned potential and then loosely by DFT, which in a few left the potential's cell as it was.", "The formation energy leaves out zero-point energy, which matters with so much hydrogen.", "The cohesive energy is relative to free atoms, and not to free molecules.", "An organic compound can lie far above the hull and still keep, since its bonds change only over high barriers.", "The groups are judged by their atoms' distances, and leave out bonds to metals.", "A label such as C1 counts that element's sites, in the structure's order.", "The formation energy is relative to graphite, H₂ molecules, O₂ molecules and N₂ molecules.", "Our list of phases has no other structure of this formula, so none was compared.", "In a crystal of molecules, the gap in r²SCAN+rVV10 was typically 35 to 45% narrower than by G₀W₀ in our tests."], "structure": {"cell": {"a": 9.132, "b": 7.475, "c": 9.751, "beta": 95.36}, "sites": [["C", "2a", 0.0458, 0, 0.4648], ["C", "2a", 0.0771, 0.1585, 0.8802], ["C", "2a", 0.1048, 0.0922, 0.3609], ["C", "2a", 0.1132, 0.2665, 0.9949], ["C", "2a", 0.1369, 0.929, 0.7085], ["C", "2a", 0.1743, 0.7461, 0.132], ["C", "2a", 0.1825, 0.0424, 0.8331], ["C", "2a", 0.2342, 0.1702, 0.4241], ["C", "2a", 0.2546, 0.2587, 0.0618], ["C", "2a", 0.3107, 0.7087, 0.2144], ["C", "2a", 0.3125, 0.5135, 0.7573], ["C", "2a", 0.3172, 0.7263, 0.6012], ["C", "2a", 0.3215, 0.034, 0.9033], ["C", "2a", 0.3588, 0.1422, 0.0174], ["C", "2a", 0.3744, 0.56, 0.6357], ["C", "2a", 0.4266, 0.6776, 0.2793], ["H", "2a", 0.0529, 0.4204, 0.5342], ["H", "2a", 0.0238, 0.8839, 0.7132], ["H", "2a", 0.0331, 0.3574, 0.0312], ["H", "2a", 0.0584, 0.1025, 0.2555], ["H", "2a", 0.1536, 0.8905, 0.1295], ["H", "2a", 0.1799, 0.6995, 0.0258], ["H", "2a", 0.2828, 0.3465, 0.1489], ["H", "2a", 0.3131, 0.2549, 0.3794], ["H", "2a", 0.3285, 0.3932, 0.8181], ["H", "2a", 0.3304, 0.8121, 0.5145], ["H", "2a", 0.4017, 0.9416, 0.8686], ["H", "2a", 0.4498, 0.4838, 0.5805], ["H", "2a", 0.4683, 0.1348, 0.0705], ["H", "2a", 0.4679, 0.1538, 0.665], ["O", "2a", 0.0571, 0.6549, 0.1926], ["N", "2a", 0.1376, 0.0269, 0.5806], ["N", "2a", 0.2233, 0.6415, 0.7961], ["N", "2a", 0.2285, 0.7701, 0.6999], ["N", "2a", 0.2546, 0.1294, 0.5572]], "relaxed_in": "r²SCAN+rVV10", "before_relaxation": {"source": "a measured one from the Crystallography Open Database", "space_group": "P2_1", "cell": {"a": 9.256, "b": 7.59, "c": 9.888, "beta": 95.41}, "sites": [["C", "2a", 0.0515, 0, 0.4673], ["C", "2a", 0.0789, 0.1513, 0.8805], ["C", "2a", 0.1097, 0.0932, 0.367], ["C", "2a", 0.1145, 0.2571, 0.995], ["C", "2a", 0.1379, 0.9277, 0.709], ["C", "2a", 0.1699, 0.7398, 0.1326], ["C", "2a", 0.1825, 0.0396, 0.8327], ["C", "2a", 0.2366, 0.1701, 0.4308], ["C", "2a", 0.2543, 0.2493, 0.0599], ["C", "2a", 0.3048, 0.7021, 0.2156], ["C", "2a", 0.3073, 0.5173, 0.7602], ["C", "2a", 0.3196, 0.7271, 0.6091], ["C", "2a", 0.3206, 0.0312, 0.9009], ["C", "2a", 0.3572, 0.1371, 0.0147], ["C", "2a", 0.374, 0.5636, 0.6441], ["C", "2a", 0.4184, 0.6734, 0.2791], ["H", "2a", 0.0329, 0.4327, 0.5419], ["H", "2a", 0.0378, 0.8888, 0.7154], ["H", "2a", 0.0456, 0.3314, 0.0271], ["H", "2a", 0.0733, 0.1033, 0.2764], ["H", "2a", 0.151, 0.8655, 0.1312], ["H", "2a", 0.1764, 0.7003, 0.0401], ["H", "2a", 0.279, 0.3206, 0.1349], ["H", "2a", 0.2988, 0.2417, 0.3868], ["H", "2a", 0.3238, 0.4119, 0.8071], ["H", "2a", 0.3419, 0.7949, 0.5356], ["H", "2a", 0.3891, 0.9547, 0.8706], ["H", "2a", 0.4406, 0.498, 0.6003], ["H", "2a", 0.45, 0.1321, 0.0596], ["H", "2a", 0.493, 0.151, 0.6714], ["O", "2a", 0.055, 0.6477, 0.1914], ["N", "2a", 0.141, 0.0249, 0.5831], ["N", "2a", 0.2175, 0.6421, 0.7953], ["N", "2a", 0.2278, 0.7706, 0.7015], ["N", "2a", 0.2567, 0.1279, 0.5621]]}}, "values": {"formation_energy_eV_per_atom": 0.067, "energy_above_hull_meV_per_atom": 327, "cohesive_energy_eV_per_atom": 5.02, "band_gap_eV": 4.1, "gap_is_direct": false, "least_direct_gap_eV": 4.12, "density_g_per_cm3": 1.39, "volume_Å3_per_atom": 9.47, "magnetic_order": "none", "covalent_groups_of_non_metals_per_formula_unit": {"C16H14N4O": 1}, "dimensions_of_bonding": 0, "is_polar": true, "nearest_neighbours_Å": {"C–H": 1.08, "C–C": 1.2, "C–N": 1.33, "N–N": 1.35, "C–O": 1.36}, "neighbours": {"C1, C8, C11 and C12": "1 H at 1.08 Å, 1 N at 1.33 to 1.36 Å and 1 C at 1.38 to 1.41 Å (N–C–C 106 to 112°)", "C2": "1 O at 1.36 Å and 2 C at 1.39 and 1.40 Å", "C3, C4, C9, C13, C14 and C15": "1 H at 1.08 Å and 2 C at 1.38 to 1.41 Å (C–C–C 105 to 121°)", "C5": "1 H at 1.09 Å, 2 N at 1.45 and 1.46 Å and 1 C at 1.51 Å", "C6": "2 H at 1.10 Å (108° apart), 1 O at 1.44 Å and 1 C at 1.44 Å (O–C–C 108°)", "C7": "3 C (1 at 1.39, 1 at 1.40 and 1 at 1.51 Å)", "C10": "2 C at 1.20 and 1.44 Å (178° apart)", "C16": "1 H at 1.08 Å and 1 C at 1.20 Å", "H1, H2, H3, H4, H5, H6, H7, H8, H9, H10, H11, H12, H13 and H14": "1 C at 1.08 to 1.10 Å", "O": "2 C at 1.36 and 1.44 Å (116° apart)", "N1 and N3": "1 N at 1.35 Å and 2 C at 1.35 to 1.46 Å", "N2 and N4": "1 C at 1.33 Å and 1 N at 1.35 Å (C–N–N 105°)"}, "lowest_mixture_of_other_formulas": [{"formula": "C", "share_of_atoms": 0.457}, {"formula": "NH3", "space_group": "P2_13", "share_of_atoms": 0.343, "formation_energy_eV_per_atom": -0.365, "structure_is_from": "the Materials Project"}, {"formula": "NH3·H2O", "space_group": "Pbca", "share_of_atoms": 0.2, "formation_energy_eV_per_atom": -0.675}], "energy_above_that_mixture_meV_per_atom": 327}, "measured": ["Measured at an unlisted temperature: a = 9.256 Å, b = 7.590 Å, c = 9.888 Å and β = 95.41° (Mohr et al., Dalton transactions, 2006; COD 7007893). The relaxed volume is 4.2% smaller. In the measured cell, the relaxed fractional coordinates put every atom but H within 0.10 Å of its measured place, and every H within 0.26 Å. A measured place of H is often rough, above all where it was found with X-rays, which hardly see H and put it too near the atom that it is bonded to."], "notes_on_the_results": {"notes": ["DFT reaches this structure both by itself and after a learned potential has taken the relaxation's first steps. No distortion of lower symmetry was looked for, except any that an order of spins or orbitals brings, so the crystal may be unstable against one.", "The strongest bonds, judged by their lengths, form separate C₁₆H₁₄ON₄ groups, and the shortest contact between those is H–N at 2.13 Å. Between atoms other than H it is C–N at 3.21 Å.", "No moments survive from a start with parallel spins.", "The band gap is indirect, from the zone-boundary point k = (0, 0, 0.5) to the zone-boundary point k = (0.5, 0, 0). The least direct gap lies at the zone-boundary point k = (0.5, 0, 0). Here k is in the reciprocal axes of the conventional cell."]}, "run_times": {"relaxation_and_ground_state": ["The learned potential PET-MAD, first guess at the structure, which DFT may not use (70 atoms): 48 s on 4 vCPUs (Intel Xeon).", "r²SCAN+rVV10 single point, 2 runs (70 atoms, 18 k-points, spin-polarised): 23 to 25 s each on 16 vCPUs (AMD EPYC).", "r²SCAN+rVV10 relaxation, 3 runs (70 atoms): from 33 s (12 k-points, 13 steps) to 57 s (18 k-points, 13 steps) on 16 vCPUs, summing to 2.1 min.", "r²SCAN+rVV10 single point with band energies, 3 runs (70 atoms, 18 k-points): from 29 s (bands at 33 k-points) to 45 s (bands at 70 k-points) on 16 vCPUs (AMD EPYC), summing to 1.8 min.", "Together these used 77 vCPU-minutes."]}}